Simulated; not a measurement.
{"formula": "Pb2Ti3O8", "space_group": "C2/m", "property": "barrier to an ion's migration", "of": {"ion": "Pb", "charge": 2, "mechanism": "interstitial", "path": "the easiest"}, "method": {"name": "r²SCAN+rVV10 in a supercell, on paths from nudged elastic bands in the learned potential PET-MAD", "program": "The DFT code, with UPET 0.3.1 and ASE 3.30 for the paths", "known_error": "For insulators' own interstitials we have compared only four barriers with measurements, and plain r²SCAN was 0.2 to 0.4 eV too low for F in three fluorites, and 0.06 for Ag in AgBr."}, "notes": ["The barrier is the least energy, above the lowest form of one isolated interstitial, at which the hops that were found join into an endless path. The energy to make the interstitial, its binding to other defects, and zero-point motion are left out.", "The potential's own figures, the hops' lengths and the size corrections come from structures that the learned potential PET-MAD relaxed and DFT didn't. The potential was trained on r²SCAN, and has no notion of charge.", "Each energy has its own size correction, for the strain between the defect and its periodic copies, which the potential finds in a cell of 312 atoms. By a sum over point charges, the charge's interaction with its copies makes the barrier too high by about 0.7 eV divided by the static permittivity, which wasn't calculated.", "The limiting hop is that of DFT's path, and needn't be the one that sets the potential's own barrier.", "The search follows a limited number of forms and hops, and can miss a lower path.", "Fixed settings of the search for hops, unless a run says otherwise: BFGS relaxes the defect's forms to 0.015 eV/Å or for 150 steps, whichever comes first. Each hop is first relaxed halfway along, in up to 5 of the roomiest ways past the atoms in between. Only hops that may bear on a barrier, and a few more, get a band, by one of those ways. Another way gets one only if its middle lies below that band's top, so a lower way can be missed. A band starts with 5 to 9 images between its ends, and has springs of 1 eV/Å² and the improved tangent. FIRE moves it to 0.3 eV/Å or for 25 steps, and then, with its top image climbing and looser limits for the others, to 0.04 eV/Å or for 80 steps. A band that passes a resting place is split there. A top image that hasn't settled is then moved on its own, by BFGS. A hop is given up if its ends relax to other places, if over 0.12 eV/Å is left on its top image, or if an atom jumps over 2.2 Å between images. In a larger cell BFGS relaxes each form and saddle to 0.01 eV/Å or for 110 steps, with a saddle kept from moving along its unstable mode, or along its band if none is found. It counts as lost there if its fastest atom's distance to one of its 4 nearest neighbours changes by over 0.3 Å. Any band still running 120 minutes into the search is stopped, and so is any relaxation at 180 minutes.", "Fixed settings of the denser bands in PET-MAD: up to 12 hops that still have no saddle, and may decide the easiest path or the barrier that was asked for, get such bands from two starts, and keep the lower. Those have 7 to 35 images between their ends, whatever number the run has set, and springs of 5 eV/Å². FIRE moves them whole for up to 250 steps, and only then do their top images climb, by BFGS. They are given up 220 minutes into the search, and in this potential the search's other two limits on time are 180 minutes longer than usual.", "Fixed settings of DFT's correction of a hop: it takes up to 10 quasi-Newton steps, which start from the potential's force constants and move no atom over 0.2 Å. They end once the next is predicted to change the energy by under 0.02 eV, or 0.06 after the last that is allowed, and that change is added. A saddle whose first forces reach 0.15 eV/Å (rms) is also tested by a step off it, if any step is left.", "The values leave out spin–orbit coupling.", "The remaining notes are on the crystal's structure and ground state.", "The gap in r²SCAN+rVV10 is typically 20 to 30% too narrow, by our tests."], "structure": {"cell": {"a": 12.214, "b": 5.999, "c": 5.133, "beta": 109.71}, "sites": [["Pb", "4i", 0.2933, 0, 0.8368], ["Ti", "2a", 0, 0, 0], ["Ti", "4h", 0, 0.2591, 0.5], ["O", "4i", 0.0874, 0, 0.3974], ["O", "4i", 0.4022, 0, 0.5365], ["O", "8j", 0.0905, 0.2273, 0.8908]], "relaxed_in": "r²SCAN+rVV10", "starting_structure": "a calculated one, made by putting other elements into a structure from the Materials Project or the Crystallography Open Database and relaxing it with the learned potential PET-OMat"}, "values": {"barrier_eV": 0.42, "path_crosses_the_crystal": "along b", "hops_calculated_in_DFT": [{"between": "form A and form B", "atoms_move_by_Å": [1.58, 0.92], "saddle_above_the_lowest_form_eV": 0.3}, {"between": "form A and form A", "atoms_move_by_Å": [1.7, 1.7, 1.39], "saddle_above_the_lowest_form_eV": 0.42}], "neighbours_of_the_ion_that_moves_farthest": {"at_the_limiting_saddle": "3 O at 2.17 to 2.39 Å, 2 more O at 2.69 to 2.83 Å and 3 Pb at 3.06 to 3.45 Å", "nearest_other_atom_there": "Ti at 3.31 Å", "nearest_O_there_had_they_not_moved": "2.10 to 2.44 Å", "nearest_O_when_it_is_on_its_lattice_site": "3 at 2.30 to 2.35 Å"}, "size_correction_in_the_barrier_eV": 0.06, "by_the_learned_potential_alone": {"barrier_eV": 0.4, "energies_along_the_limiting_hop_without_size_correction_eV": [0.01, 0.11, 0.22, 0.24, 0.22, 0.11, 0.01], "limiting_hop_bows_by_Å": 0.0}}, "ground_state": {"method": "r²SCAN+rVV10", "program": "dft", "energy_above_hull_meV_per_atom": 39, "magnetic_order": "none"}, "notes_on_the_results": {"notes": ["The supercell has 78 atoms and repeats every 10.3 Å, with the crystal's lattice held. The interstitial is made by adding Pb²⁺, against a uniform background charge, so no polaron goes with it.", "As the potential relaxes it, without DFT, the interstitial can rest in several forms. Form A is a pair of Pb atoms 3.00 Å apart, in place of one on a site of Pb. Form B, which is 0.12 eV higher, is at (0.23, 0.00, 0.24), with 4 O at 2.25 to 2.49 Å, 1 Ti at 3.04 Å and 4 Pb at 2.95 to 3.20 Å.", "On the potential's interstitial and saddle, r²SCAN+rVV10 found forces of 0.17 eV/Å (rms). Relaxing them in r²SCAN+rVV10 moved atoms by up to 0.13 Å. That took 1 step for the interstitial and 2 steps for the saddle.", "Of 40 candidate hops, the potential has a finished band for 28. The search dropped 5 of the 40 beforehand, for lying over about 5 eV halfway or for sliding to another resting place. With no correction for the cell's size, it has the limiting hop's top at 0.24 eV. The lowest hops that this calculation left to the potential are one from form A to form A, in which 3 atoms move, but not in step, by 4.87, 1.58 and 1.58 Å, with its top at 0.57 eV; one from form A to form B, in which 2 atoms move together, by 2.22 and 1.70 Å, at 0.57 eV; one from form A to form A, in which 3 atoms move together, by 3.16, 1.58 and 1.58 Å, at 0.95 eV. Those with no finished band include one from form A to form A, in which 3 atoms move, by 2.42, 1.70 and 1.58 Å, whose roughly relaxed middle lies at 0.49 eV.", "No barrier is given for all three directions, since one candidate hop's saddle wasn't reached or wasn't sought, and the learned potential's rough energy halfway along it, 2.09 eV in this supercell, leaves open that this hop gives a lower path, once 0.28 eV is allowed for that energy's error.", "In the supercell the potential has 0.31 eV for the saddle that limits its own easiest path, and on the same structures, with no atom moved, a second potential, PET-OMat, has 0.16 eV."]}, "run_times": {"this_property": ["The learned potential PET-MAD, relaxations and nudged elastic bands for an interstitial's hops, then single points of the smaller cell in PET-OMat (79 atoms, at least 28 paths, minima and saddles relaxed again with 313 atoms): 3.2 h on 16 vCPUs (AMD EPYC).", "The learned potential PET-MAD, finite-difference Hessian to precondition DFT's steps, 3 runs (79 atoms): 68 to 72 s each on 4 vCPUs (AMD EPYC), summing to 3.5 min.", "r²SCAN+rVV10 single point, 8 runs (79 atoms, 1 k-point, charged cell): 30 to 36 s each on 4 vCPUs (AMD EPYC), summing to 4.3 min.", "Together these used 52 vCPU-hours."]}}